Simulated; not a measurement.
{"material": "GaN with Zn on 16.7% of the cation sites and Si on 16.7% of the cation sites, stress-free", "wanted": "its permittivity, stiffness and piezoelectric constants", "series": ["GaN with 8 X on cation sites and 8 Si on cation sites, in a cell of 48 formula units, stress-free: the element X changes", "GaN with 8 Zn on cation sites and 8 X on cation sites, in a cell of 48 formula units, stress-free: the element X changes", "GaN with n Zn on cation sites and n Si on cation sites, in a cell of 48 formula units, stress-free: the number n changes"], "method": "Plane-wave PAW DFT in our DFT code, at 0 K, in a neutral periodic cell of 48 formula units, Ga32Zn8Si8N48, with a smooth cutoff centred at 570 eV (510 in HSE06). Structures were searched with the learned potential PET-MAD, and relaxed on the forces of r²SCAN+rVV10. The cations are in one fixed quasi-random arrangement. The cell's a and c are relaxed, and it keeps its hexagonal shape. Values in r²SCAN, PBEsol, LDA and HSE06 are each relaxed again in that functional, on its own lattice. Gaps are between the last filled and the first empty level on four k-points that include Γ, after a search for lower electronic states. Optical permittivities and Born charges are by perturbation theory, on k-points that our DFT code refines. The ions' harmonic response, the stiffness and the Berry phases are by finite differences on a shifted 2×2×2 k-mesh, and in HSE06 on those four points.", "definitions": "Permittivities are relative and at fixed strain, stiffnesses are at fixed field, and piezoelectric constants are the proper ones. All are those of one domain, with no part from moving walls, hopping defects or a change of phase. Axis 3 is c, from a cation to the anion that it bonds along c, and the tensors are averaged about it. d33f = e33/C33 and e31f = e31 − e33·C13/C33 are a clamped film's, kt² = e33²/(e33² + ε₀·ε33·C33), and the sound speed is the longitudinal one at open circuit. The effective polar frequency is that at which one vibration with all the Born charges' strength would give the ions' part of the permittivity. The shifts are means along axis 3, for a field or a strain along it, and linearity is tested only there. Coordinations are Hoppe's effective ones.", "known_errors": ["Mean errors of r²SCAN+rVV10 against measurements at room temperature, with marks that were set beforehand: undoped wurtzites' stiffness, 5% on 15 values (mark 10%); undoped wurtzites' piezoelectric constants, 17% on 6 values (mark 20%); undoped wurtzites' static permittivity, 8% on 5 values (mark 15%); d33 in wurtzite alloys other than AlScN, 57% on 4 values (mark 30%), which misses; their gain in d33, 37% on 6 changes with doping (mark 50%); wurtzites' optical permittivity, 12% on 11 values (mark 10%) and 37% on 5 changes with doping (mark 50%), which misses.", "For GaN alone, the sizes were off by these amounts: static permittivity +0 to +1% (2 values); stiffness −2 to +5% (5 values); optical permittivity +1% (1 value).", "Most alloys' measured values are films' or resonators', and laboratories differ by up to about half, so that error may not all be the method's. Strained films, GaN's piezoelectric constants and hosts other than AlN, GaN and ZnO weren't checked against measurements.", "Against denser k-meshes, in three alloys, the semilocal permittivities, stiffnesses and e33 moved by 0.2% at most, and the shears' e by under 2%.", "In 8 polar cells VASP, along our DFT code's patterns of shifts, differed on average by 12.6% in the ions' part of ε33, 1.2% in e33 and 0.3% in C33.", "In 12 nitride alloys, the standard deviation between two or three quasi-random arrangements was 0 to 8% in e33, 1 to 12% in d33f and 0 to 5% in ε33."], "phases": {"wurtzite": {"static_permittivity_33": {"r²SCAN+rVV10": 10.88, "r²SCAN": 10.99, "PBEsol": 11.59, "LDA": 11.1, "HSE06": 10.64}, "static_permittivity_11": {"r²SCAN+rVV10": 9.94, "r²SCAN": 10.02, "PBEsol": 10.56, "LDA": 10.15, "HSE06": 9.68}, "optical_permittivity_33": {"r²SCAN+rVV10": 5.48, "r²SCAN": 5.46, "PBEsol": 6.0, "LDA": 5.81, "HSE06": 5.14}, "optical_permittivity_11": {"r²SCAN+rVV10": 5.3, "r²SCAN": 5.29, "PBEsol": 5.79, "LDA": 5.61, "HSE06": 4.99}, "e33_C_per_m2": {"r²SCAN+rVV10": 0.74, "r²SCAN": 0.67, "PBEsol": 0.72, "LDA": 0.79, "HSE06": 0.7}, "e31_C_per_m2": {"r²SCAN+rVV10": -0.42, "r²SCAN": -0.38, "PBEsol": -0.42, "LDA": -0.45, "HSE06": -0.39}, "e15_C_per_m2": {"r²SCAN+rVV10": -0.3, "r²SCAN": -0.27, "PBEsol": -0.29, "LDA": -0.31, "HSE06": -0.28}, "d33_pm_per_V": {"r²SCAN+rVV10": 2.6, "r²SCAN": 2.4, "PBEsol": 2.7, "LDA": 2.7, "HSE06": 2.5}, "d31_pm_per_V": {"r²SCAN+rVV10": -1.4, "r²SCAN": -1.3, "PBEsol": -1.5, "LDA": -1.5, "HSE06": -1.3}, "d15_pm_per_V": {"r²SCAN+rVV10": -3.1, "r²SCAN": -2.8, "PBEsol": -3.2, "LDA": -3.3, "HSE06": -2.8}, "d33f_pm_per_V": {"r²SCAN+rVV10": 1.88, "r²SCAN": 1.72, "PBEsol": 1.93, "LDA": 1.96, "HSE06": 1.8}, "e31f_C_per_m2": {"r²SCAN+rVV10": -0.61, "r²SCAN": -0.55, "PBEsol": -0.6, "LDA": -0.66, "HSE06": -0.57}, "thickness_coupling_kt2_percent": {"r²SCAN+rVV10": 1.4, "r²SCAN": 1.2, "PBEsol": 1.3, "LDA": 1.6, "HSE06": 1.3}, "C33_GPa": {"r²SCAN+rVV10": 395, "r²SCAN": 389, "PBEsol": 374, "LDA": 402, "HSE06": 389}, "C11_GPa": {"r²SCAN+rVV10": 357, "r²SCAN": 353, "PBEsol": 337, "LDA": 359, "HSE06": 358}, "C12_GPa": {"r²SCAN+rVV10": 135, "r²SCAN": 131, "PBEsol": 128, "LDA": 138, "HSE06": 131}, "C13_GPa": {"r²SCAN+rVV10": 101, "r²SCAN": 98, "PBEsol": 97, "LDA": 105, "HSE06": 99}, "C44_GPa": {"r²SCAN+rVV10": 95, "r²SCAN": 96, "PBEsol": 89, "LDA": 94, "HSE06": 98}, "sound_speed_along_c_km_per_s": {"r²SCAN+rVV10": 8.35, "r²SCAN": 8.31, "PBEsol": 8.15, "LDA": 8.34, "HSE06": 8.32}, "gap_eV": {"r²SCAN+rVV10": 1.74, "r²SCAN": 1.74, "PBEsol": 1.29, "LDA": 1.5, "HSE06": 2.68}, "lattice_constants_A": {"r²SCAN+rVV10": [3.148, 5.127], "r²SCAN": [3.155, 5.138], "PBEsol": [3.153, 5.138], "LDA": [3.124, 5.094], "HSE06": [3.157, 5.131]}, "what_explains_them_in_r²SCAN+rVV10": {"c_over_a": 1.629, "mean_u": 0.3763, "least_and_most_buckling_of_a_column_A": [0.54, 0.77], "volume_per_cation_site_A3": 22.01, "density_g_per_cm3": 5.74, "by_element": {"Ga": {"coordination": 3.9, "bond_A": 1.935, "bader_charge_e": 1.67, "born_charge_11_33_e": [2.66, 2.79], "shift_against_N_pm_per_MV_per_cm": 0.26, "shift_against_N_pm_per_percent_of_strain": 0.84}, "Zn": {"coordination": 3.9, "bond_A": 2.007, "bader_charge_e": 1.12, "born_charge_11_33_e": [1.88, 2.0], "shift_against_N_pm_per_MV_per_cm": 0.26, "shift_against_N_pm_per_percent_of_strain": 1.07}, "Si": {"coordination": 3.9, "bond_A": 1.772, "bader_charge_e": 3.14, "born_charge_11_33_e": [3.18, 3.27], "shift_against_N_pm_per_MV_per_cm": 0.16, "shift_against_N_pm_per_percent_of_strain": 0.42}, "N": {"coordination": 3.7, "bond_A": 1.901, "bader_charge_e": -1.83, "born_charge_11_33_e": [-2.62, -2.74]}}, "largest_shear_stress_that_the_held_shape_leaves_GPa": 0.6, "effective_polar_frequency_11_33_per_cm": [552, 534], "ions'_part_of_the_permittivity_33": {"linear": 5.4, "between fields of ±1 MV/cm": 5.4}, "with_the_ions_clamped": {"e33_C_per_m2": -0.84, "C33_GPa": 483}, "ions'_part_of_e33_C_per_m2": {"linear": 1.58, "between strains of ±0.5%": 1.58}}}}, "changes": {"from": "GaN, stress-free", "the wurtzite phase's static permittivity along c": {"r²SCAN+rVV10": 0.34, "r²SCAN": 0.36, "PBEsol": 0.4, "LDA": 0.4, "HSE06": 0.36, "methods_agree_on_the_sign": "yes"}, "the wurtzite phase's e33, in C/m²": {"r²SCAN+rVV10": -0.05, "r²SCAN": -0.06, "PBEsol": -0.03, "LDA": -0.02, "HSE06": -0.07, "methods_agree_on_the_sign": "yes"}, "the wurtzite phase's d33 with its plane clamped, in pm/V": {"r²SCAN+rVV10": -0.08, "r²SCAN": -0.1, "PBEsol": -0.03, "LDA": -0.02, "HSE06": -0.12, "methods_agree_on_the_sign": "too close to tell"}, "the wurtzite phase's thickness coupling kt², in %": {"r²SCAN+rVV10": -0.2, "r²SCAN": -0.2, "PBEsol": -0.2, "LDA": -0.1, "HSE06": -0.3, "methods_agree_on_the_sign": "too close to tell"}, "the wurtzite phase's C33, in GPa": {"r²SCAN+rVV10": -9, "r²SCAN": -10, "PBEsol": -8, "LDA": -7, "HSE06": -12, "methods_agree_on_the_sign": "yes"}}, "r²SCAN+rVV10_structure_of_the_wurtzite_phase": {"cell_A": [[9.445, 0.0, 0.0], [0.0, 10.906, 0.0], [0.0, 0.0, 10.255]], "fractional_positions": {"Ga": "0.9994 0.9929 0.9993; 0.1700 0.2488 0.0007; 0.0026 0.1666 0.2505; 0.0040 0.9967 0.5025; 0.1719 0.2492 0.5039; 0.0028 0.1654 0.7499; 0.1681 0.4172 0.7449; 0.9961 0.6658 0.2463; 0.1695 0.9166 0.2501; 0.0047 0.5006 0.5004; 0.0019 0.6670 0.7486; 0.1696 0.9119 0.7491; 0.3316 0.1642 0.2472; 0.4958 0.4190 0.2505; 0.4948 0.2492 0.5047; 0.3304 0.5019 0.0008; 0.4990 0.7498 0.9951; 0.5018 0.9208 0.2519; 0.5020 0.7539 0.5007; 0.4994 0.9159 0.7522; 0.8351 0.2514 0.9990; 0.6649 0.1696 0.2489; 0.6643 0.0031 0.5023; 0.8351 0.2480 0.5006; 0.6611 0.1703 0.7512; 0.8343 0.4171 0.7477; 0.6673 0.4990 0.9990; 0.8283 0.9182 0.2527; 0.6648 0.4995 0.5005; 0.8342 0.7529 0.5016; 0.6661 0.6655 0.7499; 0.8328 0.9189 0.7529", "Zn": "0.1671 0.4146 0.2513; 0.3364 0.9998 0.9960; 0.3343 0.9999 0.5057; 0.3366 0.1649 0.7534; 0.4982 0.4173 0.7485; 0.3345 0.6684 0.7450; 0.6650 0.0029 0.9980; 0.8269 0.7526 0.9992", "Si": "0.0016 0.5006 0.9999; 0.1706 0.7434 0.9980; 0.1617 0.7488 0.4969; 0.4980 0.2548 0.0007; 0.3347 0.6624 0.2485; 0.3277 0.4987 0.5011; 0.8351 0.4196 0.2475; 0.6676 0.6644 0.2545", "N": "0.9989 0.9960 0.1900; 0.1653 0.2470 0.1865; 0.0028 0.1656 0.4384; 0.1770 0.4240 0.4447; 0.0029 0.9988 0.6893; 0.1621 0.2532 0.6898; 0.0016 0.1646 0.9408; 0.1539 0.4236 0.9440; 0.9817 0.4983 0.1758; 0.1800 0.7383 0.1788; 0.0105 0.6698 0.4361; 0.1614 0.8954 0.4362; 0.9991 0.5016 0.6869; 0.1593 0.7483 0.6654; 0.0195 0.6551 0.9491; 0.1590 0.8913 0.9419; 0.3337 0.9958 0.1925; 0.5007 0.2563 0.1774; 0.3335 0.1714 0.4326; 0.4847 0.4292 0.4392; 0.3318 0.9929 0.6962; 0.5037 0.2507 0.6845; 0.3471 0.1816 0.9511; 0.4972 0.4107 0.9535; 0.3369 0.5147 0.1914; 0.5009 0.7312 0.2019; 0.3172 0.6609 0.4284; 0.5059 0.9134 0.4359; 0.3274 0.5009 0.6680; 0.5071 0.7496 0.6825; 0.3218 0.6691 0.9445; 0.5017 0.9094 0.9377; 0.6673 0.0042 0.1934; 0.8326 0.2677 0.1918; 0.6658 0.1732 0.4358; 0.8381 0.4200 0.4202; 0.6678 0.0030 0.6898; 0.8345 0.2509 0.6893; 0.6554 0.1885 0.9438; 0.8485 0.4266 0.9419; 0.6789 0.5056 0.2002; 0.8170 0.7431 0.2011; 0.6678 0.6643 0.4257; 0.8338 0.9181 0.4412; 0.6744 0.5019 0.6837; 0.8351 0.7494 0.6892; 0.6593 0.6591 0.9378; 0.8365 0.9187 0.9362"}}, "run_times": ["one phase's search with PET-MAD, and its r²SCAN+rVV10 relaxations in our DFT code, 2 runs (96 atoms): 119 to 159 s each on 8 vCPUs (AMD EPYC).", "r²SCAN+rVV10 relaxations and responses to fields and strains, for 1 phase, in our DFT code (96 atoms): 117 s on one H200.", "the phases relaxed again in r²SCAN, in our DFT code, with steps from PET-MAD (96 atoms): 73 s on 8 vCPUs (AMD EPYC).", "r²SCAN relaxations and responses to fields and strains, for 1 phase, in our DFT code (96 atoms): 72 s on one H200.", "the phases relaxed again in PBEsol, in our DFT code, with steps from PET-MAD (96 atoms): 35 s on 8 vCPUs (AMD EPYC).", "PBEsol relaxations and responses to fields and strains, for 1 phase, in our DFT code (96 atoms): 69 s on one H200.", "the phases relaxed again in LDA, in our DFT code, with steps from PET-MAD (96 atoms): 32 s on 8 vCPUs (AMD EPYC).", "LDA relaxations and responses to fields and strains, for 1 phase, in our DFT code (96 atoms): 57 s on one H200.", "HSE06 relaxations and responses to fields and strains, for 1 phase, in our DFT code (96 atoms): 198 s on one H200."]}